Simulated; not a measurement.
{"formula": "Y6InS4", "space_group": "Cmcm", "property": "relaxed structure and formation energy", "method": {"name": "r²SCAN", "program": "dft", "known_error": "On compounds other than oxides and halides in our tests, it missed measured formation enthalpies by 0.06 eV per atom and volumes by 1.6% on average. Its competing phases and elements may have used any of our builds. Put on one zero, their energies agreed within 0.13 meV per atom in nine of ten, but about one magnetic run in fifty ended in another state."}, "notes": ["A learned potential took the relaxation's first steps, and DFT finished it. No distortion of lower symmetry was looked for, except any that an order of spins or orbitals brings, so the crystal may be unstable against one.", "The hull is built from a list of measured and predicted phases of these elements, in the same method. Most of those were relaxed by a learned potential and then loosely by DFT, which in a few left the potential's cell as it was.", "In our tests the cohesive energies of 22 transition metals missed by 0.4 eV per atom on average, and a compound carries its elements' errors in proportion.", "The states at the Fermi level are averaged over about 0.1 eV.", "A label such as Y1 counts that element's sites, in the structure's order.", "The formation energy is relative to hcp Y (ferromagnetic in r²SCAN, unlike the real metal; the moments lower that metal by about 40 meV per Y atom), tetragonal In and orthorhombic S₈.", "Our list of phases has no other structure of this formula, so none was compared."], "structure": {"cell": {"a": 3.944, "b": 13.104, "c": 20.087}, "sites": [["Y", "4a", 0, 0, 0], ["Y", "4c", 0, 0.153, 0.25], ["Y", "8f", 0, 0.2708, 0.5846], ["Y", "8f", 0, 0.4597, 0.1588], ["In", "4c", 0, 0.835, 0.25], ["S", "8f", 0, 0.0935, 0.121], ["S", "8f", 0, 0.3623, 0.0391]], "relaxed_in": "r²SCAN", "before_relaxation": {"source": "a calculated one from the Alexandria database", "space_group": "Cmcm", "cell": {"a": 3.94, "b": 13.162, "c": 20.151}, "sites": [["Y", "4a", 0, 0, 0], ["Y", "4c", 0, 0.152, 0.25], ["Y", "8f", 0, 0.2717, 0.5844], ["Y", "8f", 0, 0.4602, 0.1575], ["In", "4c", 0, 0.8354, 0.25], ["S", "8f", 0, 0.0935, 0.1213], ["S", "8f", 0, 0.3621, 0.0392]]}}, "values": {"formation_energy_eV_per_atom": -1.812, "energy_above_hull_meV_per_atom": 0, "cohesive_energy_eV_per_atom": 5.35, "band_gap_eV": 0.0, "states_at_fermi_level_per_eV_per_atom": 0.44, "unenhanced_sommerfeld_coefficient_mJ_per_K2_per_mol_of_atoms": 1.05, "density_g_per_cm3": 4.97, "volume_Å3_per_atom": 23.6, "magnetic_order": "none", "dimensions_of_bonding": 3, "is_polar": false, "nearest_neighbours_Å": {"Y–S": 2.71, "Y–In": 3.09}, "neighbours": {"Y1": "6 S (2 at 2.72 and 4 at 2.79 Å) [YS₆ octahedron]", "Y2": "2 S at 2.71 Å (146° apart), 2 In at 3.09 Å and 4 Y at 3.70 Å", "Y3": "5 S (2 at 2.75, 1 at 2.76 and 2 at 2.79 Å) and 1 In at 3.60 Å [YS₅ square pyramid]", "Y4": "3 S (1 at 2.72 and 2 at 2.75 Å), 2 In at 3.15 Å and 8 Y at 3.66 to 3.90 Å", "In": "8 Y (2 at 3.09, 4 at 3.15 and 2 at 3.60 Å)", "S1": "6 Y (1 at 2.71, 1 at 2.72 and 4 at 2.75 Å)", "S2": "6 Y (1 at 2.72, 1 at 2.76 and 4 at 2.79 Å)"}, "shortest_distances_of_other_pairs_Å": {"In–In": 3.94}, "lowest_mixture_of_other_formulas": [{"formula": "Y7InS5", "space_group": "Cmcm", "share_of_atoms": 0.886, "formation_energy_eV_per_atom": -1.878, "structure_is_from": "Alexandria"}, {"formula": "Y3InS", "space_group": "Cmcm", "share_of_atoms": 0.114, "formation_energy_eV_per_atom": -1.237, "structure_is_by_analogy": true}], "energy_above_that_mixture_meV_per_atom": -7}, "notes_on_the_results": {"notes": ["Through its 2 to 6 S, each Y shares edges with 0 to 12 Y, and corners with 6 to 10 Y (Y–S–Y 85 to 179°). That count leaves out In.", "No lower state came from starting with parallel or opposed spins. The first, coarse run had moments, which died in the relaxation."]}, "run_times": {"relaxation_and_ground_state": ["The learned potential PET-MAD, first guess at the structure, which DFT may not use (22 atoms): 16 s on 4 vCPUs (AMD EPYC).", "r²SCAN single point (22 atoms, 24 k-points, spin-polarised): 42 s on 4 vCPUs (AMD EPYC).", "r²SCAN single point, 11 runs: from 10 s (22 atoms, 96 k-points, light settings) to 78 s (44 atoms, 48 k-points, spin-polarised, light settings) on 16 vCPUs, summing to 5.8 min.", "r²SCAN relaxation (22 atoms, 80 k-points, spin-polarised, 6 steps): 44 s on 16 vCPUs (AMD EPYC).", "r²SCAN single point with band energies (22 atoms, 80 k-points, bands at 112 k-points): 31 s on 16 vCPUs (AMD EPYC).", "Together these used 1.9 vCPU-hours."]}}